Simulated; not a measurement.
{"formula": "RbLaSiS4", "space_group": "Pnma", "property": "Bader charges", "method": {"name": "r²SCAN+rVV10, with Bader's analysis of the density", "program": "our DFT code", "known_error": "In our tests on over 100 crystals, our DFT code's and VASP's mean charges of an element differed by 0.01 e in the median, and by about 0.3 e at most, in perchlorates, where our DFT code's match a calculation with all the electrons."}, "notes": ["A Bader charge is not an oxidation state: in a salt it's usually smaller, and in an alloy it also counts how the atoms share the space.", "Our own script averages the atoms' charges, and gives any maximum of the density on a bond between two like atoms of a non-metal or metalloid to those atoms.", "The remaining notes are on the crystal's structure and ground state.", "The gap in r²SCAN+rVV10 is typically 20 to 30% too narrow, by our tests."], "values": {"mean_charges_e": {"Rb": 0.85, "La": 1.95, "Si": 2.7, "S": -1.38}, "mean_basin_volumes_Å3": {"Rb": 28.3, "La": 20.9, "Si": 5.4, "S": 32.3}}, "structure": {"cell": {"a": 17.106, "b": 6.624, "c": 6.523}, "sites": [["Rb", "4c", 0.216, 0.25, 0.0245], ["La", "4c", 0.4753, 0.25, 0.2117], ["Si", "4c", 0.4081, 0.25, 0.7154], ["S", "4c", 0.0292, 0.25, 0.8644], ["S", "4c", 0.3345, 0.25, 0.4583], ["S", "8d", 0.1112, 0.0021, 0.4097]], "relaxed_in": "r²SCAN+rVV10", "starting_structure": "a calculated one from the Materials Project"}, "ground_state": {"method": "r²SCAN+rVV10", "program": "our DFT code", "energy_above_hull_meV_per_atom": 0, "magnetic_order": "none"}, "run_times": {"this_property": ["Our DFT code, r²SCAN+rVV10 single point with Bader charges (28 atoms, 60 k-points): 22 s on 16 vCPUs (AMD EPYC)."]}}